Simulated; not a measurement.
{"property": "migration barrier of a dopant or an impurity", "host": "ZnTe", "host_structure": "zinc-blende", "guest": "As", "defect": "interstitial As", "charge": 1, "unpaired_electrons": 0, "choice_of_charge": "A rough first look in r²SCAN tried the charges +3, +1, 0 and −1. This one was taken as the lowest of those over part of the gap. It needn't be the stable one at a given Fermi level.", "definition": "The highest point of the lowest path that was found on which the guest can travel without end in at least one direction, counted from the defect's lowest form (a form is a relaxed local minimum), at a fixed charge and spin. As for diffusion in equilibrium, the path needn't pass through that form, though a guest that starts there has to get out of it first. The guest may take a host atom's site while that atom stays beside it (within 3.3 Å for the lowest form, unless the path has a lower one, and about 4.7 Å on the way, or 0.3 Å more in the larger cell). It leaves out the energy to form the defect, and any trapping at others.", "method": "Plane-wave PAW DFT in our DFT code, on the host's r²SCAN lattice, with the supercell fixed and all atoms free. Forms were relaxed from many starts and joined by climbing-image elastic bands, in r²SCAN at 420 eV, in 64 sites with 2×2×2 k-points. The search then went on from its low forms and hops in 128 sites with one mean-value k-point. In all it took 124 relaxations and 75 bands in r²SCAN. r²SCAN's barrier is from single points on the deciding structures, at 520 eV with 2×2×2 k-points. HSE06's adds to each of those the change from r²SCAN to HSE06 in the 64-site cell, where both relaxed the forms and the bands. HSE06 had no search of its own. The barrier has no spin polarisation. Single points at 420 eV, with the searches' k-points, then tested the lowest form and the highest saddle against r²SCAN's triplet and, if that lay under 2.5 eV above, against a start with opposite spins. Warnings about magnetism can come from those. A charged cell has a uniform background, and no correction, which would nearly cancel in a barrier. There is no zero-point, thermal, spin–orbit or added dispersion term.", "known_errors": "Against measured barriers of interstitials, r²SCAN missed 13 in covalent semiconductors, mostly silicon, by 0.11 eV on average (at worst 0.75 too low); 5 of H, Li and He in TiO₂, SnO₂ and In₂O₃ by 0.42 eV on average (at worst 1.15 too low); and 10 loosely measured ones, most in nitrides, by 0.43 eV on average (at worst 1.15 too low). HSE06 did about as well. None was of a halogen or in HfO₂, ZrO₂ or Al₂O₃, and a measured barrier can include trapping or be along a harder direction. The search can miss a lower form or path. A second one, with other random starts and twice the effort, moved 3 of 97 barriers by over 0.1 eV. VASP, on the same structures, came within 0.02 eV of 18 r²SCAN barriers of closed-shell defects in hosts with a gap, on average, and 0.11 at worst.", "migration_barrier_eV": {"r2SCAN": 0.73, "HSE06": 0.77}, "r2SCAN_barrier_is_for_travel": "in all three dimensions", "directions": {"about": "These are r²SCAN's as relaxed, and those by extent count from form A. Directions and planes are in the conventional cell, and stand for their equivalents, which together may span more dimensions than one path does. All but the lowest had a lighter search, and so are upper bounds.", "r2SCAN_barriers_by_extent_of_travel_eV": {"in all three dimensions": 0.77}}, "path": {"about": "Structures and energies here are r²SCAN's as relaxed, before the final single points, and energies count from form A. A letter stands for all of a form's copies by symmetry, and a hop may be taken either way. Up to five of the lowest forms are listed, with those on the path. Other atoms than those named may lie well off their sites.", "forms": {"A": {"r2SCAN_energy_eV": 0.0, "is": "As between the sites. Nearest to the guest are 1 Zn at 2.33 Å and 2 Te at 2.64 to 2.65 Å."}, "B": {"r2SCAN_energy_eV": 0.33, "is": "As 0.8 Å from a site of Zn, with a displaced Zn atom 2.4 Å from it. Nearest to the guest are 1 Zn at 2.41 Å and 3 Te at 2.79 to 2.81 Å."}, "C": {"r2SCAN_energy_eV": 0.48, "is": "As between the sites. Nearest to the guest are 3 Zn at 2.70 to 2.73 Å and 3 Te at 2.72 to 2.74 Å."}, "D": {"r2SCAN_energy_eV": 0.57, "is": "As 0.6 Å from a site of Te, with a displaced Te atom 2.6 Å from it. Nearest to the guest are 3 Zn at 2.43 to 2.48 Å and 1 Te at 2.58 Å."}, "E": {"r2SCAN_energy_eV": 0.58, "is": "As between the sites, with a displaced Te atom 2.5 Å from it. Nearest to the guest are 2 Zn at 2.40 to 2.46 Å and 1 Te at 2.46 Å."}}, "hops": [{"hop": 1, "between": ["A", "A"], "largest_moves": "As by 2.1 Å", "r2SCAN_energies_along_it_eV": [0.05, 0.14, 0.36, 0.51, 0.65, 0.77, 0.67, 0.55, 0.45, 0.16, 0.0], "is_the_highest": true}, {"hop": 2, "between": ["A", "A"], "largest_moves": "As by 1.7 Å", "r2SCAN_energies_along_it_eV": [0.05, 0.2, 0.45, 0.43, 0.44, 0.36, 0.11, 0.02]}, {"hop": 3, "between": ["A", "A"], "largest_moves": "Zn by 1.5 Å and As by 0.6 Å", "r2SCAN_energies_along_it_eV": [0.05, 0.13, 0.31, 0.31, 0.12, 0.05]}], "a_sequence_of_hops_that_repeats": [1, 2, 3], "at_the_highest_saddle": "Nearest to the guest are 1 Zn at 2.40 Å, 1 Te at 2.51 Å and 1 Zn at 2.97 Å."}, "r2SCAN_as_relaxed_by_sites_in_the_supercell_eV": {"64": 0.72, "128": 0.77, "64, for the larger cell's form and saddle": 0.72}, "structures": {"about": "The cells are the host's r²SCAN ones. The atoms are those within 4.5 Å of the guest, in Å from it, as r²SCAN relaxed them. The saddle needn't lie beside the lowest form.", "space_group": "F-43m (216)", "conventional_cell_ang": [[6.114, 0.0, 0.0], [0.0, 6.114, 0.0], [0.0, 0.0, 6.114]], "supercell_ang": [[0.0, 12.227, 12.227], [12.227, 0.0, 12.227], [12.227, 12.227, 0.0]], "lowest_form": ["As 0.00 0.00 0.00", "Zn 0.72 -0.64 2.12", "Te -0.84 -2.38 -0.77", "Te 2.40 0.90 -0.69", "Zn -2.39 -0.68 -2.14", "Zn 0.76 2.47 -2.12", "Zn -2.22 2.32 1.14", "Te -0.93 1.07 3.13", "Te -0.77 0.85 -3.57", "Te -3.76 0.81 -0.41", "Te -0.72 3.86 -0.42", "Te 2.42 -2.32 2.84", "Zn 0.92 -3.86 -2.10", "Zn -2.25 -3.73 1.13"], "highest_saddle": ["As 0.00 0.00 0.00", "Zn -0.62 -2.24 0.63", "Te 1.67 -0.27 -1.85", "Zn 2.76 0.99 0.46", "Zn -0.62 1.04 -2.86", "Te 0.98 2.29 1.97", "Te -2.30 -0.74 2.15", "Te -2.12 2.34 -1.11", "Zn -0.63 0.77 3.55", "Zn -3.66 0.80 0.48", "Zn -0.53 3.85 0.40", "Te -2.01 -3.70 -1.08", "Te 1.00 -3.77 1.97"]}, "warnings_in_any_run_including_those_set_aside": {"cutoff_below_recommended": "The cutoff of 420 eV is below the recommended 500 eV.", "neb_end_point": "The last end point is at least 0.644 eV higher than another geometry on the same side of the energy maximum, so the barrier from this end point is underestimated.", "lost_moment": "An atom or the cell lost its initial magnetic moment."}, "run_times": ["a first look at one charge, with several r²SCAN relaxations side by side, in our DFT code (65 atoms): 1,212 s on 16 vCPUs (AMD EPYC).", "a stretch of the search, which is many r²SCAN relaxations and elastic bands, in our DFT code, 13 runs (65 to 129 atoms): 408 to 7,631 s each on 16 vCPUs (AMD EPYC).", "r²SCAN single point, in our DFT code, 2 runs (65 atoms): 95 to 152 s each on 16 vCPUs (AMD EPYC).", "r²SCAN single point, at the higher cutoff and on the finer mesh, in our DFT code, 4 runs (129 atoms): 208 to 266 s each on 16 vCPUs (AMD EPYC).", "relaxations in r²SCAN and then in HSE06, in our DFT code (65 atoms): 814 s on 16 vCPUs (Intel Xeon).", "elastic bands in r²SCAN and then in HSE06, with their ends' relaxations, in our DFT code, 3 runs (65 atoms): 1,805 to 2,381 s each on 32 vCPUs (AMD EPYC, Intel Xeon).", "HSE06 single point, in our DFT code (65 atoms): 343 s on 16 vCPUs (AMD EPYC).", "r²SCAN single points that test a closed shell against spin-polarised states, in our DFT code (129 atoms): 574 s on 16 vCPUs (AMD EPYC).", "r²SCAN and HSE06 single points that test a closed shell against spin-polarised states, in our DFT code, 2 runs (65 atoms): 2,128 to 3,169 s each on 16 vCPUs (AMD EPYC).", "r²SCAN and HSE06 single points that test a closed shell against spin-polarised states, in our DFT code, 2 runs (65 atoms): 1,950 to 2,181 s each on 32 vCPUs (AMD EPYC)."]}